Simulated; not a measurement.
{"formula": "Pr(HCO2)3", "space_group": "R3m", "property": "Raman spectrum", "method": {"name": "harmonic modes at Γ, from force constants, Born charges and Raman tensors by perturbation theory in r²SCAN, with Placzek's formula for a powder's areas at 532 nm and 300 K, off resonance", "program": "Our DFT code, with our own scripts for the modes, their symmetries and their areas", "known_error": "In our tests on 40 insulators, half of 110 measured Raman lines were met within 1.4%, and nine in ten within 7%; the line of largest area was the one that is measured strongest in 8 of 10 crystals (whose spectra we took from memory), and no efficiency was set against a measured one."}, "notes": ["Strongest means of largest area. Widths aren't calculated, and a narrow line may stand taller.", "Only a few kinds of bond are examined in naming a mode's motion, so it may also stretch others.", "Polar modes are given at their transverse frequencies, with only the Raman area that is scattered within about 15 cm⁻¹ of those. Their longitudinal and oblique waves scatter at other frequencies, and are left out of the lines, the total and the shares.", "Our tests of these vibrations against measurement had no crystal with a partly filled 4f shell in the core.", "Stability away from Γ wasn't calculated.", "The remaining notes are on the crystal's structure and ground state.", "Pr is calculated as trivalent, with its 4f electrons held in the core, so their moment and levels are left out. Its PAW file is pslibrary's, regenerated with an added f projector that was set by agreement with VASP.", "Pr's filled 4f level can really lie above the anions' bands, and narrow the gap greatly.", "The gap in r²SCAN is usually too narrow, unless a real 4f level lies inside it."], "caution": "Some of these results are doubtful; see the notes after them.", "structure": {"cell": {"a": 10.645, "c": 4.115}, "sites": [["Pr", "3a", 0, 0, 0], ["H", "9b", 0.1613, 0.8387, 0.4599], ["C", "9b", 0.1803, 0.8197, 0.207], ["O", "9b", 0.1345, 0.8655, 0.9827], ["O", "9b", 0.2483, 0.7517, 0.1633]], "relaxed_in": "r²SCAN", "starting_structure": "a measured one from the Crystallography Open Database"}, "values": {"lines_allowed_by_symmetry": 20, "strongest_line_cm-1": 3033, "strongest_line_percent_of_area": 23, "strongest_line_efficiency_1e-9_per_cm_per_sr": 89, "total_efficiency_1e-9_per_cm_per_sr": 390, "lines": [{"frequency_cm-1": 126, "symmetry": "E", "area_percent_of_strongest": 9, "kinetic_energy_and_motion": "O 64%, C 21%; shifts HCO₂ groups"}, {"frequency_cm-1": 160, "symmetry": "E", "area_percent_of_strongest": 88, "kinetic_energy_and_motion": "O 39%, C 35%, H 22%; turns HCO₂ groups"}, {"frequency_cm-1": 170, "symmetry": "A1", "area_percent_of_strongest": 3, "kinetic_energy_and_motion": "Pr 45%, O 38%"}, {"frequency_cm-1": 186, "symmetry": "E", "area_percent_of_strongest": 11, "kinetic_energy_and_motion": "O 68%, C 23%; shifts HCO₂ groups"}, {"frequency_cm-1": 231, "symmetry": "E", "area_percent_of_strongest": 27, "kinetic_energy_and_motion": "O 52%, Pr 26%; stretches Pr–O"}, {"frequency_cm-1": 255, "symmetry": "E", "area_percent_of_strongest": 48, "kinetic_energy_and_motion": "O 86%; turns HCO₂ groups"}, {"frequency_cm-1": 256, "symmetry": "A1", "area_percent_of_strongest": 19, "kinetic_energy_and_motion": "O 85%; shifts HCO₂ groups"}, {"frequency_cm-1": 282, "symmetry": "E", "area_percent_of_strongest": 6, "kinetic_energy_and_motion": "O 86%; turns HCO₂ groups"}, {"frequency_cm-1": 282, "symmetry": "A1", "area_percent_of_strongest": 3, "kinetic_energy_and_motion": "O 75%, C 17%; turns HCO₂ groups"}, {"frequency_cm-1": 783, "symmetry": "E", "area_percent_of_strongest": 1, "kinetic_energy_and_motion": "O 75%, C 23%; bends HCO₂ groups"}, {"frequency_cm-1": 783, "symmetry": "A1", "area_percent_of_strongest": 2, "kinetic_energy_and_motion": "O 73%, C 25%; bends HCO₂ groups"}, {"frequency_cm-1": 1102, "symmetry": "E", "area_percent_of_strongest": 2, "kinetic_energy_and_motion": "H 60%, C 35%; bends HCO₂ groups"}, {"frequency_cm-1": 1380, "symmetry": "E", "area_percent_of_strongest": 29, "kinetic_energy_and_motion": "O 55%, C 41%; stretches C–O symmetrically"}, {"frequency_cm-1": 1384, "symmetry": "A1", "area_percent_of_strongest": 47, "kinetic_energy_and_motion": "O 57%, C 38%; stretches C–O symmetrically"}, {"frequency_cm-1": 1428, "symmetry": "A1", "area_percent_of_strongest": 14, "kinetic_energy_and_motion": "H 69%, O 21%; bends HCO₂ groups"}, {"frequency_cm-1": 1448, "symmetry": "E", "area_percent_of_strongest": 4, "kinetic_energy_and_motion": "H 81%, O 15%; bends HCO₂ groups"}, {"frequency_cm-1": 1597, "symmetry": "E", "area_percent_of_strongest": 4, "kinetic_energy_and_motion": "C 67%, O 21%; stretches C–O antisymmetrically"}, {"frequency_cm-1": 1599, "symmetry": "A1", "area_percent_of_strongest": 11, "kinetic_energy_and_motion": "C 61%, H 23%, O 16%; stretches C–O antisymmetrically"}, {"frequency_cm-1": 3033, "symmetry": "A1", "area_percent_of_strongest": 100, "kinetic_energy_and_motion": "H 92%; stretches C–H"}, {"frequency_cm-1": 3035, "symmetry": "E", "area_percent_of_strongest": 12, "kinetic_energy_and_motion": "H 92%; stretches C–H"}], "optical_modes_by_where_symmetry_allows_them": {"Raman and infrared": "8A1 + 12E", "neither Raman nor infrared": "4A2"}, "mean_electronic_permittivity": 2.91}, "ground_state": {"method": "r²SCAN", "program": "our DFT code", "energy_above_hull_meV_per_atom": 120, "magnetic_order_without_4f_moments": "none"}, "notes_on_the_results": {"notes": ["The line at 160 cm⁻¹ is 88% as strong as the strongest, so a small error could make them change places.", "In the vibration at 3033 cm⁻¹, with the largest move of an atom taken as 0.1 Å, the first-order changes of length include +0.11 Å for C–H (1.10 Å long).", "For the three strongest lines, the sites with at least 15% of the kinetic energy are: H (92%) in the A1 line at 3033 cm⁻¹; O1 (36%), C (35%) and H (22%) in the E line at 160 cm⁻¹; O2 (75%) in the E line at 255 cm⁻¹. An element's sites are numbered in the structure's order."]}, "run_times": {"this_property": ["Our DFT code, r²SCAN DFPT Γ-point phonons, permittivity and Born charges with their ground state (13 atoms, 112 k-points): 2.4 min on 16 vCPUs (AMD EPYC).", "Our DFT code, r²SCAN DFPT Raman tensors and χ⁽²⁾ with their ground state (13 atoms, 4×4×4 k-mesh, 4×4×4 k-mesh for the field's response in a reduced basis): 2.6 min on 16 vCPUs (AMD EPYC).", "Together these used 80 vCPU-minutes."]}}